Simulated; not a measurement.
{"formula": "Tl4GeBr6", "space_group": "P4/mnc", "property": "electric field gradients and quadrupole couplings", "method": {"name": "r²SCAN+rVV10", "program": "dft", "known_error": "In our tests on 74 crystals, 83 quadrupole couplings of various elements lay typically 10% from the measured ones, and within 25% four times in five, though small ones can be far off."}, "notes": ["The gradients are for atoms at rest. Vzz is the tensor's principal value of largest size. A coupling is the size of eQVzz/h, for the isotope's tabulated quadrupole moment Q (Stone, IAEA, INDC(NDS)-0833, 2021). A site's number counts its element's sites in the structure's order.", "Spin–orbit coupling is left out, which can move the gradients at and beside Tl. In our tests it moved some heavy elements' by next to nothing, and Bi's in Bi₂Se₃ by over half.", "We haven't compared a gradient at Tl with measurement, so the known error doesn't cover it.", "The remaining notes are on the crystal's structure and ground state.", "Without spin–orbit coupling, the gap in r²SCAN+rVV10 of a halide of Tl or Pb is typically about 10% too narrow.", "With spin–orbit coupling a gap in r²SCAN+rVV10 is usually too narrow, so it needn't be nearer the real one than the gap without."], "structure": {"cell": {"a": 8.55, "c": 9.365}, "sites": [["Tl", "8g", 0.1481, 0.6481, 0.25], ["Ge", "2a", 0, 0, 0], ["Br", "4e", 0, 0, 0.296], ["Br", "8h", 0.1378, 0.3038, 0]], "relaxed_in": "r²SCAN+rVV10", "starting_structure": "a calculated one from the Alexandria database"}, "values": {"sites": {"Tl": {"Vzz_1e21_V_per_m2": -4.27, "asymmetry": 0.48}, "Ge": {"Vzz_1e21_V_per_m2": -3.48, "asymmetry": 0.0, "isotope": "73Ge", "quadrupole_coupling_size_MHz": 16.5, "highest_NQR_line_MHz": 2.75}, "Br1": {"Vzz_1e21_V_per_m2": 6.7, "asymmetry": 0.0, "Vzz_axis": "along c (towards a neighbouring Ge)", "isotope": "79Br", "quadrupole_coupling_size_MHz": 50.0, "highest_NQR_line_MHz": 25.0}, "Br2": {"Vzz_1e21_V_per_m2": 8.5, "asymmetry": 0.4, "Vzz_axis": "at right angles to c (towards a neighbouring Ge)", "isotope": "79Br", "quadrupole_coupling_size_MHz": 63.4, "highest_NQR_line_MHz": 32.6}}}, "ground_state": {"method": "r²SCAN+rVV10", "program": "dft", "energy_above_hull_meV_per_atom": 3, "magnetic_order": "none"}, "notes_on_the_results": {"notes": ["By Löwdin's projections, Br1's p orbital along the axis of Vzz holds 1.73 electrons, and the two across it 1.79 each on average; Br2's p orbital along the axis of Vzz holds 1.72 electrons, and the two across it 1.80 each on average. These counts move charge from anions to cations, so they compare only between sites with like neighbours, and to about 0.03 electron. In our tests an imbalance of under 0.2 electron followed the gradient poorly."]}, "run_times": {"this_property": ["r²SCAN+rVV10 single point with electric field gradients (22 atoms, 54 k-points): 44 s on 4 vCPUs (Intel Xeon).", "r²SCAN+rVV10 single point (22 atoms, 54 k-points): 60 s on 4 vCPUs (Intel Xeon).", "Together these used 6.9 vCPU-minutes."]}}